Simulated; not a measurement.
{"formula": "MgRh3", "space_group": "I4/mmm", "property": "Bader charges", "method": {"name": "r²SCAN, with Bader's analysis of the density", "program": "our DFT code", "known_error": "In our tests on over 100 crystals, our DFT code's and VASP's mean charges of an element differed by 0.01 e in the median, and by about 0.3 e at most, in perchlorates, where our DFT code's match a calculation with all the electrons."}, "notes": ["Sites are numbered by element in the order of the structure's list, and are given only where an element's atoms differ by 0.05 e or more.", "A Bader charge is not an oxidation state: in a salt it's usually smaller, and in an alloy it also counts how the atoms share the space.", "Our own script averages the atoms' charges, and gives any maximum of the density on a bond between two like atoms of a non-metal or metalloid to those atoms.", "Electrons between the atoms, as in an electride, count as an atom's unless the density has a maximum there."], "structure": {"cell": {"a": 3.836, "c": 7.693}, "sites": [["Mg", "2a", 0, 0, 0], ["Rh", "2b", 0, 0, 0.5], ["Rh", "4d", 0, 0.5, 0.25]], "relaxed_in": "r²SCAN", "starting_structure": "a calculated one from the Alexandria database"}, "values": {"mean_charges_e": {"Mg": 1.61, "Rh": -0.54}, "charges_of_unlike_sites_e": {"Rh1": -0.49, "Rh2": -0.56}, "mean_basin_volumes_Å3": {"Mg": 4.9, "Rh": 17.2}}, "ground_state": {"method": "r²SCAN", "program": "our DFT code", "energy_above_hull_meV_per_atom": 37, "magnetic_order": "none"}, "notes_on_the_results": {"notes": ["The remaining notes are on the crystal's structure and ground state.", "The crystal lies 37 meV per atom above another structure of this formula, one from the Materials Project in space group Imm2."]}, "run_times": {"this_property": ["Our DFT code, r²SCAN single point with Bader charges (4 atoms, 3,456 k-points): 22 s on 4 vCPUs (Intel Xeon)."]}}